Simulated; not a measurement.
{"formula": "TbBi2O4Cl", "space_group": "P4/mmm", "property": "band gap under pressure", "method": {"name": "r²SCAN, from cells of slightly less and more volume with the shape and atoms relaxed, at 0 K", "program": "our DFT code", "known_error": "In our tests of r²SCAN on nine mostly stiff crystals without moments, the gap's dE/d ln V was on average 1.0 eV from the measured one and its dE/dP 7 meV per GPa, though a soft crystal's error per GPa can be many times that; none of those tests used our PAW files with 4f in the core."}, "notes": ["With 4f held in the core, the band edges are those of the other electrons, and the real crystal may have a 4f level between them.", "The slopes leave out spin–orbit coupling, which can change them.", "The remaining notes are on the crystal's structure and ground state.", "Tb is calculated as trivalent, with its 4f electrons held in the core, so their moment and levels are left out. Its PAW file is pslibrary's, regenerated with an added f projector that was set by agreement with VASP.", "Tb's filled 4f level can really lie above the anions' bands, and narrow the gap greatly.", "The gap in r²SCAN is typically 20 to 30% too narrow, by our tests.", "With spin–orbit coupling a gap in r²SCAN is usually too narrow, so it needn't be nearer the real one than the gap without.", "The ground state's values with spin–orbit coupling are our DFT code's without it, plus the changes that VASP finds in r²SCAN, since our DFT code can't add it with our PAW files that hold 4f electrons in the core."], "caution": "The crystal's structure or ground state is in some doubt; see the notes after the results.", "structure": {"cell": {"a": 3.868, "c": 8.989}, "sites": [["Tb", "1a", 0, 0, 0], ["Bi", "2h", 0.5, 0.5, 0.2776], ["O", "4i", 0, 0.5, 0.1547], ["Cl", "1b", 0, 0, 0.5]], "relaxed_in": "r²SCAN", "starting_structure": "a measured one from the Crystallography Open Database"}, "values": {"gap_slope_with_pressure_meV_per_GPa": -20.5, "gap_slope_with_log_volume_eV": 1.43, "least_direct_gap_slope_with_log_volume_eV": 2.29, "hydrostatic_bulk_modulus_GPa": 69.6}, "ground_state": {"method": "r²SCAN", "program": "our DFT code", "energy_above_hull_meV_per_atom": 0, "band_gap_eV": 1.85, "band_gap_with_spin_orbit_eV": 1.7, "magnetic_order_without_4f_moments": "none"}, "notes_on_the_results": {"notes": ["With 2% less and more volume (steps of 0.02 in ln V), and the shape and atoms relaxed, the pressure changes by +1.48 and −1.31 GPa, which is a bulk modulus of 69.6 GPa. Each 1% of volume changes a by 0.18% and c by 0.65%.", "The r²SCAN gap changes by −27 meV when squeezed and by +30 meV when stretched, so dE/d ln V is 1.43 eV and dE/dP is −20.5 meV per GPa.", "The least direct gap changes by −47 meV when squeezed and by +45 meV when stretched, so its dE/d ln V is 2.29 eV and its dE/dP is −32.9 meV per GPa.", "The remaining notes are on the crystal's structure and ground state.", "The ground state's band edges weren't searched for again with spin–orbit coupling, so its gap with that may be too wide."]}, "run_times": {"this_property": ["Our DFT code, r²SCAN relaxation in a fixed cell, 5 runs (8 atoms, 294 k-points): from 10 s (1 step) to 20 s (4 steps) on 4 vCPUs (AMD EPYC), summing to 78 s.", "Our DFT code, r²SCAN single point with band energies, 3 runs (8 atoms, 72 k-points, bands at 25 k-points): 6 to 8 s each on 4 vCPUs (AMD EPYC), summing to 21 s.", "Together these used 6.6 vCPU-minutes."]}}